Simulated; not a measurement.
{"formula": "Mg30SnVO32", "space_group": "P4/mmm", "property": "Mössbauer parameters", "of": {"nucleus": "119Sn"}, "method": {"name": "r²SCAN", "program": "dft", "known_error": "In our tests its isomer shifts missed 27 measured ones by 0.12 mm/s on average, and its splittings were typically a quarter off, and too large for tin(II)."}, "notes": ["The parameters are for atoms at rest. Velocities are for the γ ray of 23.87 keV. They are calculated without the U, on the structure and in the magnetic order that r²SCAN+U gave. The splitting has the sign of eQVzz, for the excited level's tabulated quadrupole moment Q of −132 mb (Stone, IAEA, INDC(NDS)-0833, 2021).", "The hyperfine field rests on the calculated magnetic order, leaves out its orbital and dipolar parts, and isn't given as a value. At Sb in Pd₂MnSb it was 15% too large (Phys. Rev. C 13, OSTI 7362589).", "The isomer shift is against CaSnO₃ or SnO₂, from the density at the nucleus by a straight line that is fitted to the measured shifts of 27 sites. How well it ranks similar crystals hasn't been tested.", "Spin–orbit coupling is left out, which can move the gradients at and beside Sn. In our tests it moved some heavy elements' by next to nothing, and Bi's in Bi₂Se₃ by over half.", "The gradients are those of the magnetic state, whose order, uneven filling of the orbitals or slight distortion can give a site a gradient or an asymmetry that the structure's symmetry forbids.", "The remaining notes are on the crystal's structure and ground state.", "In our tests on oxides, the gap in r²SCAN with a U missed measured ones by 0.5 eV on average, and was about as often too wide as too narrow.", "r²SCAN+U can choose the wrong magnetic order, or give one to a crystal that really has none."], "caution": "The crystal's structure or ground state is in some doubt; see the notes after the results.", "structure": {"cell": {"a": 8.505, "c": 8.501}, "sites": [["Mg", "1a", 0, 0, 0], ["Mg", "1c", 0.5, 0.5, 0], ["Mg", "2e", 0, 0.5, 0.5], ["Mg", "2f", 0, 0.5, 0], ["Mg", "4j", 0.2505, 0.2505, 0], ["Mg", "4k", 0.2539, 0.2539, 0.5], ["Mg", "8s", 0.2544, 0, 0.2456], ["Mg", "8t", 0.25, 0.5, 0.2491], ["Sn", "1b", 0, 0, 0.5], ["V", "1d", 0.5, 0.5, 0.5], ["O", "2g", 0, 0, 0.2293], ["O", "2h", 0.5, 0.5, 0.2453], ["O", "4i", 0, 0.5, 0.246], ["O", "4l", 0.2533, 0, 0], ["O", "4m", 0.2703, 0, 0.5], ["O", "4n", 0.2507, 0.5, 0], ["O", "4o", 0.2484, 0.5, 0.5], ["O", "8r", 0.2499, 0.2499, 0.2504]], "relaxed_in": "r²SCAN+U (U = 1 eV on V)", "starting_structure": "a calculated one from the Materials Project"}, "values": {"sites": {"Sn": {"isomer_shift_mm_per_s": 4.26, "quadrupole_splitting_mm_per_s": -0.02, "Vzz_1e21_V_per_m2": 0.21, "asymmetry": 0, "Vzz_axis": "along c (towards a neighbouring O)", "contact_hyperfine_field_T": null}}}, "ground_state": {"method": "r²SCAN+U", "program": "dft", "energy_above_hull_meV_per_atom": 76, "magnetic_order": "ferromagnetic", "kind_of_order_is_decided_in_this_method": false}, "notes_on_the_results": {"notes": ["At Sn the calculation gives a contact hyperfine field of −0.2 T, counted as positive along the crystal's net spin moment.", "By Löwdin's projections, Sn's valence shell holds 1.80 s and 1.60 p electrons, of which the p orbital along the axis of Vzz holds 0.53 electrons, and the two across it 0.53 each on average. These counts move charge from anions to cations, so they compare only between sites with like neighbours, and to about 0.03 electron. In our tests an imbalance of under 0.2 electron followed the gradient poorly. In a few test crystals an s electron was worth about +3.6 mm/s of shift, and a p electron −0.4.", "The remaining notes are on the crystal's structure and ground state.", "The magnetic order is undecided, since the lowest states are too close to rank with confidence. The spins lie 8.5 Å or more apart and hardly couple, so they would be paramagnetic at all but the lowest temperatures.", "The gap depends on the order: in r²SCAN+U and on the same k-points, another state, with opposed spins and no net moment, has a gap that is 0.07 eV wider."]}, "run_times": {"this_property": ["r²SCAN single point, 2 runs (64 atoms, spin-polarised): 17 s (3×3×3 k-mesh) and 37 s (54 k-points) on 16 vCPUs (Intel Xeon).", "r²SCAN single point with electric field gradients (64 atoms, 54 k-points, spin-polarised): 53 s on 16 vCPUs (Intel Xeon).", "r²SCAN single point (64 atoms, 54 k-points, spin-polarised): 78 s on 16 vCPUs (Intel Xeon).", "Together these used 49 vCPU-minutes."]}}